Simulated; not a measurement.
{"material": "amorphous Al₅₅Si₃₂Ti₁₃ oxide", "family": "silicate glasses and oxynitrides", "design": {"base": "Al", "second": "Si", "second_percent": 32, "third": "Ti", "third_percent": 13, "fourth": null, "fourth_percent": 0, "nitrogen": 0}, "nominal_atomic_percent": {"Al": 20.18, "O": 63.3, "Si": 11.74, "Ti": 4.77}, "method": "One cell of this glass, which learned potentials quenched from the melt and DFT then relaxed. One cell's values scatter about the glass's. Springs kept the hot anions from pairing. So fast a quench leaves more disorder than a real glass has, and the composition may really crystallise or unmix. VASP then calculated the cells in r²SCAN+rVV10 at one k-point, without spin. A cell counts as relaxed if no force is over 0.15 eV/Å. A learned potential proposes how the ions follow a strain or a field, and directions in which it slides are pinned. That can leave one cell's modulus a fifth too high. The moduli are Voigt's averages, an upper bound. Neighbours are counted within 1.32 times the cation's usual distance to its three nearest anions, and their means are over the cations. The mean bond length averages each kind of bond's median. The formation energy is from the elements' crystals and molecules, whose runs had their own cutoff and k-meshes, with no correction. The electrons' responses are plain r²SCAN's. The spectrum is of independent electrons on a finer mesh, with the empty bands raised by HSE06's shift. Tauc's line is fitted where α is 30,000 to 100,000 per cm, and no gap is given where it ends well below the cells' lowest transitions. The index is at 633 nm, from ε∞ in a finite field, with that spectrum's dispersion.", "check_against_measurements": {"summary": "Against measurements on dense films and bulk glasses of oxides and oxynitrides, this method's mean error, and its root-mean-square error in a change, were: density 1% low and 5% (45 cases); Young's modulus 18% low and 21% (29 cases); index 1% high and 3% (34 cases); dielectric constant κ 3% low and 37% (76 cases); Tauc gap 13% low and 23% (31 cases, and 1 with no value). Over amorphous materials of all sorts, they were 1% high and 2% for 50 bond lengths, and 1% high and 13% for 53 coordination numbers. No formation energy or thermal conductivity was compared.", "properties": {"density": {"bar": "met", "least_change_taken_as_resolved": "12%"}, "Young's modulus": {"bar": "missed, with an error in a change of 21% (23% among films), against a bar of 11% and 64% for predicting no change", "least_change_taken_as_resolved": "26%"}, "refractive index": {"bar": "missed, with an error in a change of 4.1% among films, against a bar of 3.5% and 19% for predicting no change", "least_change_taken_as_resolved": "7%"}, "dielectric constant κ": {"bar": "missed, with an error in a change of 37% (45% among films), against a bar of 15% and 90% for predicting no change", "least_change_taken_as_resolved": "45%"}, "Tauc gap": {"bar": "missed, with an error in a change of 23%, against a bar of 9% and 39% for predicting no change", "least_change_taken_as_resolved": "26%"}, "mean bond length": {"bar": "missed, with an error in a change of 2.7% among films, against a bar of 2% and 22% for predicting no change", "least_change_taken_as_resolved": "4%"}, "mean coordination number": {"bar": "missed, with an error in a change of 13% (15% among films), against a bar of 10% and 69% for predicting no change", "least_change_taken_as_resolved": "17%"}}}, "atoms_in_the_cell": {"Al": 20, "O": 62, "Si": 11, "Ti": 5}, "density_g_per_cm3": 2.897, "youngs_modulus_gpa": 106.497, "mean_coordination": 4.444, "mean_bond_length_angstrom": 1.767, "formation_energy_ev_per_atom": -3.096, "bulk_modulus_gpa": 71.682, "shear_modulus_gpa": 42.518, "failures": [], "structure_from_the_learned_potential": {"cubic_cell_side_angstrom": 10.617, "positions_angstrom": {"Al": [[0.045, 8.261, 7.819], [1.829, 4.323, 8.93], [10.127, 0.115, 5.897], [7.385, 4.017, 4.333], [4.681, 9.351, 4.558], [6.772, 2.393, 1.694], [10.05, 3.294, 2.881], [2.15, 9.562, 9.927], [5.399, 5.033, 2.219], [3.722, 0.521, 1.581], [2.287, 8.423, 2.511], [9.063, 0.701, 1.949], [7.078, 5.357, 7.054], [8.721, 2.557, 5.993], [1.462, 1.517, 10.078], [2.078, 7.442, 4.904], [3.774, 5.747, 6.511], [5.46, 1.901, 5.671], [1.336, 0.699, 3.29], [1.112, 2.694, 7.071]], "O": [[1.064, 3.927, 3.394], [2.224, 10.115, 2.33], [8.968, 3.245, 4.332], [3.111, 9.374, 8.504], [2.645, 5.709, 5.097], [7.171, 0.683, 2.244], [9.486, 4.872, 2.305], [6.596, 3.847, 2.782], [9.484, 9.677, 2.504], [10.518, 1.512, 2.722], [5.775, 5.384, 0.506], [4.641, 2.242, 7.176], [9.344, 4.559, 10.285], [5.853, 0.205, 5.321], [0.948, 7.728, 3.548], [0.439, 4.254, 7.82], [1.047, 8.05, 9.317], [10.406, 1.914, 6.33], [3.612, 9.722, 5.894], [3.417, 8.069, 3.863], [8.473, 7.298, 3.635], [4.847, 10.192, 3.01], [2.764, 0.547, 0.063], [6.982, 5.644, 5.001], [7.354, 7.06, 7.295], [5.092, 10.385, 0.626], [8.954, 8.695, 8.879], [4.736, 3.71, 9.396], [6.981, 4.83, 8.743], [0.215, 5.283, 5.451], [5.277, 4.83, 6.83], [6.269, 8.359, 4.771], [6.941, 2.996, 0.014], [9.069, 9.139, 5.369], [3.855, 4.384, 2.587], [0.65, 10.6, 9.739], [9.141, 1.776, 8.714], [6.928, 2.929, 5.695], [2.721, 1.775, 2.751], [0.142, 6.624, 0.813], [3.106, 4.601, 7.709], [4.92, 2.101, 1.807], [1.929, 2.508, 8.672], [4.019, 7.372, 6.904], [6.952, 9.586, 7.61], [0.321, 2.604, 0.163], [8.949, 0.439, 0.191], [8.263, 6.641, 0.76], [8.382, 0.769, 5.918], [4.556, 2.649, 4.43], [0.653, 10.395, 4.619], [8.659, 2.506, 1.663], [8.7, 4.418, 6.759], [2.041, 3.259, 5.739], [2.041, 5.609, 10.012], [10.491, 9.994, 7.444], [6.513, 7.907, 9.689], [6.855, 8.763, 1.763], [6.005, 6.578, 2.772], [2.35, 8.047, 0.732], [10.052, 6.678, 7.512], [1.623, 8.097, 6.529]], "Si": [[6.047, 10.139, 1.869], [9.503, 5.595, 0.915], [1.483, 4.446, 4.814], [6.949, 7.028, 4.06], [10.112, 5.242, 6.897], [3.136, 8.739, 7.057], [1.38, 6.976, 10.5], [7.444, 8.215, 8.391], [4.509, 3.674, 7.802], [3.964, 2.813, 2.973], [6.173, 4.249, 9.957]], "Ti": [[7.314, 9.87, 5.879], [9.492, 0.005, 9.152], [9.808, 8.563, 3.772], [9.161, 2.724, 10.375], [6.673, 7.268, 0.745]]}}, "structure_relaxed_by_dft": {"cubic_cell_side_angstrom": 10.604, "positions_angstrom": {"Al": [[0.05, 8.245, 7.818], [1.834, 4.312, 8.91], [10.109, 0.105, 5.892], [7.393, 4.013, 4.329], [4.676, 9.349, 4.558], [6.762, 2.394, 1.694], [10.036, 3.293, 2.873], [2.145, 9.546, 9.932], [5.392, 5.028, 2.222], [3.717, 0.517, 1.574], [2.294, 8.402, 2.51], [9.05, 0.704, 1.954], [7.072, 5.361, 7.041], [8.712, 2.546, 5.991], [1.459, 1.515, 10.06], [2.08, 7.44, 4.904], [3.78, 5.737, 6.484], [5.458, 1.896, 5.66], [1.331, 0.683, 3.28], [1.122, 2.683, 7.046]], "O": [[1.062, 3.948, 3.351], [2.212, 10.091, 2.312], [8.97, 3.233, 4.331], [3.101, 9.362, 8.504], [2.643, 5.704, 5.078], [7.163, 0.689, 2.25], [9.441, 4.871, 2.314], [6.588, 3.841, 2.786], [9.472, 9.668, 2.504], [10.503, 1.509, 2.729], [5.778, 5.379, 0.514], [4.648, 2.227, 7.171], [9.336, 4.557, 10.275], [5.853, 0.201, 5.304], [0.956, 7.71, 3.543], [0.448, 4.247, 7.798], [1.042, 8.033, 9.316], [10.394, 1.897, 6.329], [3.6, 9.728, 5.888], [3.424, 8.068, 3.866], [8.465, 7.302, 3.624], [4.83, 10.187, 3.006], [2.762, 0.55, 0.061], [6.987, 5.638, 4.999], [7.332, 7.07, 7.279], [5.096, 10.364, 0.622], [8.934, 8.675, 8.896], [4.726, 3.714, 9.384], [6.977, 4.836, 8.729], [0.212, 5.278, 5.434], [5.281, 4.821, 6.81], [6.254, 8.346, 4.769], [6.932, 2.994, 0.014], [9.051, 9.121, 5.369], [3.844, 4.378, 2.579], [0.64, 10.583, 9.737], [9.131, 1.777, 8.703], [6.922, 2.918, 5.678], [2.71, 1.76, 2.753], [0.156, 6.605, 0.83], [3.104, 4.593, 7.682], [4.911, 2.099, 1.799], [1.927, 2.499, 8.651], [4.01, 7.366, 6.877], [6.951, 9.601, 7.619], [0.327, 2.605, 0.171], [8.928, 0.45, 0.194], [8.257, 6.653, 0.746], [8.37, 0.764, 5.905], [4.541, 2.637, 4.426], [0.645, 10.358, 4.61], [8.652, 2.51, 1.662], [8.683, 4.409, 6.749], [2.026, 3.247, 5.699], [2.054, 5.594, 9.996], [10.459, 9.97, 7.443], [6.471, 7.905, 9.679], [6.85, 8.747, 1.791], [5.995, 6.57, 2.775], [2.368, 8.029, 0.733], [10.031, 6.674, 7.494], [1.614, 8.088, 6.528]], "Si": [[6.041, 10.124, 1.874], [9.486, 5.596, 0.921], [1.481, 4.45, 4.782], [6.943, 7.021, 4.058], [10.096, 5.234, 6.885], [3.131, 8.738, 7.053], [1.391, 6.957, 10.493], [7.425, 8.214, 8.392], [4.509, 3.665, 7.787], [3.948, 2.804, 2.967], [6.168, 4.253, 9.943]], "Ti": [[7.304, 9.85, 5.878], [9.468, 0.001, 9.141], [9.806, 8.555, 3.771], [9.151, 2.719, 10.359], [6.657, 7.27, 0.748]]}}, "run_times": ["melt and quench on the learned potential PET-MAD-S 1.6 (with VASP's single points, to correct its pressure), 6 runs (98 to 101 atoms): 5,564 to 8,559 s each on 4 vCPUs (AMD EPYC, Intel Xeon).", "r²SCAN+rVV10 relaxation in VASP, 6 runs (98 to 101 atoms): 203 to 602 s each on 16 vCPUs (AMD EPYC, Intel Xeon).", "r²SCAN response to a field in VASP, 4 runs (98 to 101 atoms): 865 to 1,638 s each on 16 vCPUs (AMD EPYC, Intel Xeon).", "r²SCAN+rVV10 force constants in VASP, 4 runs (98 to 101 atoms): 443 to 743 s each on 16 vCPUs (AMD EPYC, Intel Xeon).", "r²SCAN+rVV10 elastic constants in VASP, 6 runs (98 to 101 atoms): 613 to 1,059 s each on 16 vCPUs (AMD EPYC, Intel Xeon).", "HSE06 levels in VASP, 4 runs (98 to 101 atoms): 89 to 204 s each on 16 vCPUs (AMD EPYC).", "r²SCAN optical spectrum in VASP, 4 runs (98 to 101 atoms): 478 to 765 s each on 16 vCPUs (AMD EPYC, Intel Xeon).", "r²SCAN response to a field in VASP (again, by damped steps, as the Born charges had missed their sum rule) (98 atoms): 1,189 s on 16 vCPUs (Intel Xeon)."]}